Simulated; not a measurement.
{"formula": "CaLaFeVO6", "space_group": "P1", "property": "refractive index and optical absorption", "method": {"name": "r²SCAN+U by independent particles, moved to HSE06's gap, without excitons, local fields, phonons or spin–orbit coupling", "program": "dft", "known_error": "We have no test on magnets, and in our tests on 54 other crystals with direct gaps over 1.2 eV, it missed the refractive index measured below the gap by 3% on average."}, "notes": ["The onsets share the error of HSE06's gap. In our tests on 44 magnetic insulators of 3d metals, HSE06 missed the measured gap, mostly an edge of absorption, by 0.7 eV on average, and was usually too wide.", "The remaining notes are on the crystal's structure and ground state.", "In our tests on oxides, the gap in r²SCAN with a U missed measured ones by 0.5 eV on average, and was about as often too wide as too narrow.", "r²SCAN+U can choose the wrong magnetic order, or give one to a crystal that really has none."], "caution": "Some of these results are doubtful; see the notes after them.", "values": {"refractive_index_at_long_wavelengths": 2.25, "electronic_permittivity": 5.08, "refractive_index_at_589_nm": 2.35, "refractive_index_at_589_nm_by_polarisation": {"at 26° from c": 2.31, "at 18° from a": 2.37, "at 21° from b": 2.39}, "birefringence_at_long_wavelengths": 0.069, "birefringence_at_589_nm": 0.079, "abbe_number": null, "onset_of_direct_absorption_at_1_per_μm_eV": 2.85, "onset_above_band_gap_eV": 0.23, "onset_of_direct_absorption_at_10_per_μm_eV": 3.29, "direct_absorption_at_589_nm_per_μm": 0, "efficiency_of_an_ideal_solar_cell_0.5_μm_thick_by_direct_absorption_percent": 5.8}, "structure": {"cell": {"a": 5.442, "b": 5.438, "c": 12.292, "alpha": 102.56, "beta": 102.3, "gamma": 91.4}, "sites": [["Ca", "1a", 0, 0, 0], ["Ca", "1a", 0.3358, 0.3351, 0.6665], ["Ca", "1a", 0.6669, 0.6658, 0.3325], ["La", "1a", 0.1491, 0.1744, 0.3249], ["La", "1a", 0.4836, 0.5078, 0.991], ["La", "1a", 0.8187, 0.8437, 0.6579], ["Fe", "1a", 0.0733, 0.5882, 0.1599], ["Fe", "1a", 0.7407, 0.257, 0.4956], ["Fe", "1a", 0.9073, 0.4227, 0.8279], ["V", "1a", 0.2393, 0.7542, 0.4941], ["V", "1a", 0.4086, 0.9239, 0.8277], ["V", "1a", 0.572, 0.0874, 0.1616], ["O", "1a", 0.0316, 0.552, 0.9944], ["O", "1a", 0.06, 0.4907, 0.5235], ["O", "1a", 0.1198, 0.709, 0.8038], ["O", "1a", 0.1127, 0.632, 0.3301], ["O", "1a", 0.2028, 0.213, 0.8254], ["O", "1a", 0.282, 0.2916, 0.1594], ["O", "1a", 0.3649, 0.8875, 0.6623], ["O", "1a", 0.3918, 0.8215, 0.189], ["O", "1a", 0.4308, 0.0217, 0.4715], ["O", "1a", 0.4427, 0.9658, 0.9946], ["O", "1a", 0.5334, 0.5527, 0.4925], ["O", "1a", 0.6095, 0.6281, 0.8255], ["O", "1a", 0.6971, 0.2205, 0.326], ["O", "1a", 0.702, 0.1314, 0.8563], ["O", "1a", 0.7651, 0.3508, 0.1361], ["O", "1a", 0.7784, 0.2983, 0.6611], ["O", "1a", 0.8651, 0.8828, 0.1594], ["O", "1a", 0.9478, 0.9589, 0.4911]], "relaxed_in": "r²SCAN+U (U = 2.5 eV on Fe and 1 eV on V)", "starting_structure": "a calculated one from the Materials Project"}, "ground_state": {"method": "r²SCAN+U", "program": "dft", "energy_above_hull_meV_per_atom": 26, "magnetic_order": "antiferromagnetic"}, "notes_on_the_results": {"notes": ["Every transition is moved up by 1.39 eV, which makes the least direct gap 2.63 eV, as in HSE06. That is also its band gap.", "The transition across r²SCAN+U's least direct gap is forbidden or nearly so: its Kane energy 2|p|²/m is under 0.01 eV. The first transition at that point whose mean Kane energy is 1 eV or more lies 2.47 eV higher.", "Some polarisation reaches 1 per μm at 2.81 eV, and at 3.61 eV all of them do, a spread of 0.81 eV. The first polarisation lies at 41° from a and the last at 44° from a, 70° apart. In between, the strongest absorption falls back to 1.0 per μm, at 3.02 eV.", "Up to 10 eV, the mean ε₂, smoothed by 0.1 eV, has peaks of 1.5 at 3.4 eV, 6.7 at 5.5 eV and 4.7 at 7.3 eV.", "The mean index rises by 0.0945 from 656 to 486 nm, for an Abbe number of 14.3, which doesn't count, since the crystal absorbs at or near those wavelengths.", "Sunlight (AM1.5G) offers 4.7 mA/cm² above the band gap of 2.63 eV, of which a film 500 nm thick on a mirror, with no reflection at its front, absorbs 2.7. With only the radiative loss of a perfect absorber with that gap, a film's efficiency would be 5.8%. That is as uncertain as the absorption near the edge.", "The shift exceeds the gap that it corrects, so the strength of the absorption near the edge is uncertain. Where that absorption is strong, the index is uncertain too, even at long wavelengths. In a magnet one shift for all transitions is crude, and those within an ion's own shell, which colour many such crystals, are missing. r²SCAN+U misplaces the f levels of La, so the transitions from or to them are unreliable.", "The remaining notes are on the crystal's structure and ground state.", "The lowest calculated mixture of competing phases rests on the fitted energy of Fe, with which that metal's compounds are usually off by 0.1 eV for each of its atoms, and seldom by over 0.3. Alloys and other metal-rich compounds of Fe are left out in r²SCAN+U, and one of them might lower the mixture."]}, "run_times": {"this_property": ["HSE06 single point with band energies (60 atoms, 12 k-points, bands at 8 k-points, spin-polarised): 5.0 min on 32 vCPUs (AMD EPYC).", "r²SCAN+U single point with independent-particle optics (60 atoms, 60 k-points, 578 bands, k·p interpolation between the k-points, spin-polarised): 15 min on 16 vCPUs (AMD EPYC).", "r²SCAN+U single point with independent-particle optics (60 atoms, 60 k-points, 1 k-point for the optics, 236 empty bands, spin-polarised): 23 min on 16 vCPUs (AMD EPYC).", "Together these used 13 vCPU-hours."]}}